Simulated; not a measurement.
{"fragment": "SiH3OC(CH3)(CHC(CH3)(O))", "formula": "SiC5H10O2", "face": "Ru(10-15)", "about": "Part of a network of reactions for the thermal atomic layer deposition of Ru on itself. The slab was cut from the crystal at rev-vdW-DF2's lattice (a = 2.711, c = 4.276 Å), and is 7.2 Å thick, with its lowest 50% of atoms held. It has narrow (0001) terraces, between steps of both close-packed sorts. In rev-vdW-DF2's tests of this slab with Cl, CO and an adatom, a finer k-mesh than the energies' moved an energy of adsorption by up to 0.01 eV (0.6%), a wider cell (where the site was the same) by 0.01 eV (0.6%), and more held layers by 0.13 eV (7.0%), where the percentages are of those energies' mean size.", "method": "Plane-wave PAW DFT. rev-vdW-DF2 made the structures and vibrations, from starts that learned potentials proposed, and r²SCAN+rVV10, optB88-vdW and RPBE are single points on those structures. optB88-vdW is close kin to rev-vdW-DF2, so their agreement shows little, and RPBE has no dispersion, so it binds large fragments too weakly. A star marks what is adsorbed. Each fragment is alone in its cell on a clean face, where a film that grows is crowded and rough. Energies are electronic, with no zero-point energy unless they say so. The slab is Ru80, with its lowest 40 atoms held, in a cell of 1.35 nm² by 27.5 Å, with a dipole correction. Its k-mesh is 2×2 shifted for structures and 3×3 for energies, which are extrapolated from a Gaussian smearing of 0.2 eV. Each energy had a search for lower electronic states. rev-vdW-DF2's also tested for a magnet, and the other methods have spin only where it found one. Free molecules and solids were relaxed in rev-vdW-DF2 too, in cells and meshes of their own, and each method has one cutoff for them and the slab. Atoms count as bonded within 1.22 times the sum of their covalent radii plus 0.1 Å, and hollows of different stacking aren't told apart. Wavenumbers are with the slab held still, so by the reduced mass the stretch of a bond to one of its atoms is too low, by up to about half where that atom is much the lighter.", "search": "The learned potential PET-MAD relaxed 112 starts, which were made by bringing the free molecule down onto the face, so a form that lies behind a barrier isn't among them. It then tried 96 changes to the lowest. Another learned potential relaxed 144 more starts. DFT relaxed 5 of the proposed structures.", "known_errors": ["Against 9 binding energies of H, O and small molecules on Ru, Rh and Ir, derived from measurements, the mean absolute error was 0.33 eV (29% of the mean size) in rev-vdW-DF2, 0.49 (43%) in r²SCAN+rVV10, 0.33 (29%) in optB88-vdW and 0.29 (25%) in RPBE. In rev-vdW-DF2, all of them were too strong. RPBE's error is mostly that of NH₃ and two alkanes, which it binds too weakly or not at all. In rev-vdW-DF2, 7 differences between them of over 0.2 eV (0.61 on average) were 25% off, and 100% had the right sign. So rev-vdW-DF2 missed our pass mark (0.2 eV and 25%, with differences under 50% off and 85% right in sign). Trends between faces are barely tested. No measured case had a halogen, a precursor or a large ligand, or was on Mo or a compound.", "A random 75 early fragments were searched again, about three times as hard and from another seed. In rev-vdW-DF2 that found a state over 0.1 eV lower (3% of a mean formation energy) in 6 of them, by at most 0.8 eV. The larger ones among them had had about 50 to 65 starts on PET-MAD, where later ones have 112."], "first_starts_that_became_something_else_on_PET-MAD": {"SiH2OC(CH3)(CHC(CH3)(O))* + H*": 72, "SiHOC(CH3)(CHC(CH3)(O))* + 2 H*": 12, "SiOC(CH3)(CHC(CH3)(O))* + 3 H*": 5, "acac* + SiH* + 2 H*": 5, "others": 2}, "outcome": "No minimum was found in which it stays whole. In rev-vdW-DF2 the lowest of its starts relaxed to SiHOC(CH3)(CHC(CH3)(O))* + 2 H*.", "run_times": ["a search for a fragment's poses with the learned potential PET-MAD (98 atoms): 1,427 s on 16 vCPUs (Intel Xeon).", "relaxations with a learned potential, and not DFT (98 atoms): 43 s on one shared H100.", "rev-vdW-DF2 relaxation of a slab, 6 runs (80 to 98 atoms): 45 to 1,369 s each on 16 vCPUs (AMD EPYC, Intel Xeon).", "rev-vdW-DF2 single point on a slab, with a search for lower electronic states, 2 runs (80 atoms): 48 to 585 s each on 16 vCPUs (AMD EPYC).", "r²SCAN+rVV10 single point on a slab, with a search for lower electronic states (80 atoms): 332 s on 16 vCPUs (AMD EPYC).", "optB88-vdW single point on a slab, with a search for lower electronic states (80 atoms): 48 s on 16 vCPUs (AMD EPYC).", "RPBE single point on a slab, with a search for lower electronic states (80 atoms): 76 s on 16 vCPUs (AMD EPYC)."]}